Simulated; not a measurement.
{"formula": "Cs4Mg3H10", "space_group": "Cmce", "property": "phonon spectrum", "method": {"name": "harmonic phonons by finite displacements in r²SCAN", "program": "The DFT code for the forces and phonopy 4.13 for the interpolation, with our own scripts for the force constants and sums", "known_error": "In our tests of r²SCAN on insulators without moments, the highest optical frequency at Γ, without any longitudinal shift, was typically 1.3% from the measured one (91 crystals) and the entropy at 298 K 1.2% (62), with nine in ten within about 6 and 4%, but one soft polar mode was 30% too low."}, "notes": ["The force constants are from frozen waves at 6 distinct wavevectors, on a superlattice that is at least 12 Å across.", "The LO–TO splitting is from Born charges and ε∞ found by perturbation theory with r²SCAN.", "The sums over the modes are given whether or not the crystal survives to each temperature, and leave out anharmonicity and thermal expansion.", "An instability between the calculated wavevectors could be missed, as could a weak one to a uniform strain.", "The Debye temperature is that of a Debye spectrum with the same mean frequency, and can lie far from the usual one, which rests on the sound waves.", "The dispersion's lines are in the reciprocal axes of the conventional cell, and run from Γ up to the wave that doubles the primitive cell. A point with * is interpolated, which is least sure for the lowest branches, and can make a real mode imaginary. At ζ = 0 the longitudinal modes have their shift for that direction. Only the lowest and the highest modes are listed, and … stands for the rest.", "Wavevectors q are in the reciprocal axes of the conventional cell. After ≡ comes the shortest equivalent one.", "The remaining notes are on the crystal's structure and ground state.", "The measured crystal that matches it was made under high pressure, and may be only metastable at normal pressure.", "The gap in r²SCAN is typically 20 to 30% too narrow, by our tests."], "values": {"has_imaginary_modes": false, "highest_frequency_cm-1": 1267, "optical_frequencies_at_gamma_cm-1": [34, 39, 45, 45, 47, 49, 49, 52, 54, 59, 59, 63, 64, 65, 65, 65, 68, 69, 71, 74, 74, 118, 139, 153, 155, 171, 178, 180, 186, 190, 190, 193, 203, 217, 219, 251, 262, 377, 384, 441, 450, 454, 458, 460, 496, 496, 508, 522, 542, 547, 568, 583, 594, 598, 598, 621, 646, 646, 699, 704, 706, 719, 722, 736, 743, 744, 778, 781, 783, 818, 837, 838, 845, 858, 877, 879, 956, 964, 965, 976, 979, 994, 1000, 1007, 1020, 1030, 1043, 1059, 1061, 1081, 1088, 1148, 1151, 1177, 1180, 1221, 1221, 1262, 1265], "frequencies_at_zone_boundary_cm-1": {"q = (0, 0, 1/2)": [23, 23, 24, 24, 39, 39, 47, 47, 49, 49, 55, 55, 56, 56, 61, 61, 64, 64, 69, 69, 72, 72, 72, 72, 131, 131, 154, 154, 173, 173, 184, 184, 191, 191, 200, 200, 218, 218, 256, 256, 381, 381, 451, 451, 456, 456, 495, 495, 505, 505, 531, 531, 557, 557, 590, 590, 598, 598, 633, 633, 703, 703, 711, 711, 719, 719, 738, 738, 775, 775, 801, 801, 824, 824, 842, 842, 871, 871, 964, 964, 966, 966, 976, 976, 1004, 1004, 1004, 1004, 1050, 1050, 1060, 1060, 1087, 1087, 1153, 1153, 1179, 1179, 1221, 1221, 1265, 1265], "q = (1, 0, 0) ≡ (0, 1, 0)": [36, 36, 38, 42, 43, 44, 47, 52, 54, 55, 56, 57, 57, 59, 60, 60, 63, 63, 64, 68, 69, 71, 71, 72, 119, 140, 153, 154, 172, 180, 183, 185, 189, 190, 193, 204, 218, 219, 251, 263, 376, 380, 448, 453, 455, 460, 470, 479, 484, 489, 515, 539, 543, 565, 582, 593, 604, 605, 620, 648, 658, 702, 702, 703, 710, 737, 742, 746, 764, 781, 805, 812, 818, 828, 836, 845, 866, 886, 888, 960, 964, 965, 969, 995, 1002, 1004, 1009, 1026, 1031, 1059, 1059, 1061, 1088, 1097, 1147, 1152, 1200, 1205, 1221, 1229, 1263, 1267], "q = (1, 0, 1/2) ≡ (0, 1, 1/2)": [38, 38, 40, 40, 46, 46, 47, 47, 51, 51, 57, 57, 57, 57, 61, 61, 62, 62, 68, 68, 70, 70, 71, 71, 127, 127, 154, 154, 174, 174, 184, 184, 191, 191, 200, 200, 218, 218, 257, 257, 379, 379, 451, 451, 456, 456, 475, 475, 486, 486, 526, 526, 554, 554, 591, 591, 600, 600, 634, 634, 687, 687, 704, 704, 720, 720, 737, 737, 790, 790, 800, 800, 824, 824, 842, 842, 865, 865, 922, 922, 964, 964, 998, 998, 999, 999, 1006, 1006, 1052, 1052, 1060, 1060, 1092, 1092, 1150, 1150, 1202, 1202, 1224, 1224, 1266, 1266], "q = (1/2, 1/2, 0)": [42, 42, 42, 42, 51, 51, 54, 54, 56, 56, 57, 57, 59, 59, 60, 60, 65, 65, 67, 67, 70, 70, 76, 76, 132, 132, 171, 171, 178, 178, 187, 187, 193, 193, 198, 198, 199, 199, 251, 251, 377, 377, 436, 436, 456, 456, 485, 485, 542, 542, 557, 557, 568, 568, 610, 610, 616, 616, 644, 644, 647, 647, 717, 717, 732, 732, 754, 754, 801, 801, 809, 809, 846, 846, 853, 853, 868, 868, 894, 894, 957, 957, 987, 987, 1002, 1002, 1022, 1022, 1037, 1037, 1083, 1083, 1087, 1087, 1144, 1144, 1216, 1216, 1230, 1230, 1235, 1235], "q = (1/2, 1/2, 1/2)": [42, 42, 42, 42, 51, 51, 53, 53, 57, 57, 57, 57, 59, 59, 60, 60, 64, 64, 68, 68, 68, 68, 76, 76, 132, 132, 171, 171, 182, 182, 183, 183, 194, 194, 196, 196, 200, 200, 250, 250, 377, 377, 445, 445, 446, 446, 491, 491, 532, 532, 554, 554, 589, 589, 590, 590, 626, 626, 637, 637, 655, 655, 710, 710, 742, 742, 744, 744, 801, 801, 819, 819, 838, 838, 859, 859, 879, 879, 880, 880, 958, 958, 986, 986, 1002, 1002, 1021, 1021, 1038, 1038, 1083, 1083, 1087, 1087, 1145, 1145, 1215, 1215, 1230, 1230, 1235, 1235]}, "dispersion_cm-1": {"(ζ, 0, 0)": {"ζ = 0": [0, 0, 0, 34, 39, 45, 45, 47, 49, 49, 52, 54, 59, 59, 63, 64, 65, "…", 1180, 1221, 1221, 1262, 1265], "ζ = 1/2*": [40, 42, 43, 43, 48, 53, 55, 55, 56, 56, 56, 57, 57, 60, 60, 61, "…", 1218, 1226, 1233, 1234, 1237], "ζ = 1": [36, 36, 38, 42, 43, 44, 47, 52, 54, 55, 56, 57, 57, 59, 60, "…", 1205, 1221, 1229, 1263, 1267]}, "(0, ζ, 0)": {"ζ = 0": [0, 0, 0, 34, 39, 45, 45, 47, 49, 49, 52, 54, 59, 59, 63, 64, 65, "…", 1218, 1221, 1221, 1262, 1265], "ζ = 1/2*": [21, 23, 36, 39, 43, 44, 45, 47, 50, 52, 53, 56, 58, 61, 62, "…", 1211, 1221, 1227, 1263, 1266], "ζ = 1": [36, 36, 38, 42, 43, 44, 47, 52, 54, 55, 56, 57, 57, 59, 60, "…", 1205, 1221, 1229, 1263, 1267]}, "(0, 0, ζ)": {"ζ = 0": [0, 0, 0, 34, 39, 45, 45, 47, 49, 49, 54, 54, 59, 59, 63, 64, 65, "…", 1180, 1221, 1221, 1265, 1265], "ζ = 1/4*": [13, 13, 21, 32, 34, 45, 46, 47, 49, 52, 53, 55, 58, 58, 60, 63, "…", 1177, 1180, 1221, 1221, 1265, 1265], "ζ = 1/2": [23, 23, 24, 24, 39, 39, 47, 47, 49, 49, 55, 55, 56, 56, 61, 61, 64, 64, 69, 69, 72, 72, 72, 72, 131, 131, 154, 154, 173, 173, 184, 184, "…", 1087, 1087, 1153, 1153, 1179, 1179, 1221, 1221, 1265, 1265]}}, "density_of_states": {"bin_width_cm-1": 100, "percent_of_modes": [24, 11, 4, 2, 6, 7, 6, 8, 8, 6, 9, 3, 5]}, "mean_frequency_cm-1": 536, "mean_frequency_by_element_cm-1": {"Cs": 59, "Mg": 237, "H": 816}, "debye_temperature_of_the_mean_frequency_K": 1028, "widest_gap_cm-1": 113, "branch_groups": [{"branches": 24, "range_cm-1": [0, 77], "kinetic_energy_percent": {"Cs": 98}}, {"branches": 14, "range_cm-1": [118, 219], "kinetic_energy_percent": {"Mg": 90}}, {"branches": 2, "range_cm-1": [250, 263], "kinetic_energy_percent": {"Mg": 94}}, {"branches": 2, "range_cm-1": [376, 384], "kinetic_energy_percent": {"Mg": 96}}, {"branches": 52, "range_cm-1": [434, 1097], "kinetic_energy_percent": {"H": 98}}, {"branches": 2, "range_cm-1": [1143, 1158], "kinetic_energy_percent": {"H": 99}}, {"branches": 6, "range_cm-1": [1177, 1267], "kinetic_energy_percent": {"H": 99}}], "zero_point_energy_meV_per_atom": 99.7, "vibrational_free_energy_meV_per_atom": {"50 K": 99, "100 K": 96, "200 K": 83, "298 K": 65, "600 K": -20, "1000 K": -182}, "vibrational_entropy_J_per_K_mol_atoms": {"50 K": 4.0, "100 K": 8.6, "200 K": 15.2, "298 K": 20.5, "600 K": 33.1, "1000 K": 44.4}, "isochoric_heat_capacity_J_per_K_mol_atoms": {"50 K": 5.3, "100 K": 8.0, "200 K": 11.6, "298 K": 14.9, "600 K": 20.8, "1000 K": 23.2}, "isochoric_specific_heat_at_298_K_J_per_g_K": 0.412, "mean_on_site_force_constant_N_per_m": {"Cs": 33, "Mg": 113, "H": 43}, "rms_displacement_along_one_axis_at_298_K_Å": {"Cs": 0.144, "Mg": 0.117, "H": 0.181}, "rms_displacement_along_one_axis_at_0_K_Å": {"Cs": 0.049, "Mg": 0.061, "H": 0.154}, "rms_displacement_by_axis_at_298_K_Å": {"Cs": {"a": 0.134, "b": 0.142, "c": 0.154}, "Mg": {"a": 0.12, "b": 0.117, "c": 0.112}, "H": {"a": 0.181, "b": 0.178, "c": 0.185}}}, "structure": {"cell": {"a": 6.236, "b": 14.729, "c": 13.708}, "sites": [["Cs", "8f", 0, 0.0464, 0.3609], ["Cs", "8f", 0, 0.2459, 0.1056], ["Mg", "4a", 0, 0, 0], ["Mg", "8f", 0, 0.1168, 0.8441], ["H", "8e", 0.25, 0.3918, 0.25], ["H", "8f", 0, 0.0235, 0.1416], ["H", "8f", 0, 0.2553, 0.3535], ["H", "16g", 0.2056, 0.0945, 0.9603]], "relaxed_in": "r²SCAN", "starting_structure": "a measured one, of the deuterated compound, from the Crystallography Open Database"}, "ground_state": {"method": "r²SCAN", "program": "dft", "energy_above_hull_meV_per_atom": 0, "magnetic_order": "none"}, "notes_on_the_results": {"notes": ["The optical frequencies at Γ are without the shift of the longitudinal modes, which takes none above the highest.", "The zone's boundary is listed only where a wave doubles the cell. The softest mode there has 90% of its kinetic energy on Cs, and moves the atoms mostly along b. Cs moves furthest."]}, "run_times": {"this_property": ["r²SCAN single point (34 atoms, 24 k-points): 26 s on 4 vCPUs (AMD EPYC).", "r²SCAN single point, 136 runs: from 9 s (34 atoms, 24 k-points) to 28 s (68 atoms, 12 k-points) on 16 vCPUs (AMD EPYC), summing to 36 min.", "r²SCAN DFPT permittivity and Born charges with their ground state (34 atoms, 16 k-points, further k-points of its own for the field's response): 20 s on 16 vCPUs (AMD EPYC).", "phonopy, phonon spectrum and thermal properties from given force constants (34 atoms): 7 s on 4 vCPUs (AMD EPYC).", "phonopy, phonon density of states from given force constants (34 atoms): 4 s on 4 vCPUs (AMD EPYC).", "phonopy, phonon dispersion from given force constants (34 atoms): 2 s on 4 vCPUs (AMD EPYC).", "Together these used 9.7 vCPU-hours."]}}